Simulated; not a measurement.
{"formula": "Na5MnS4", "space_group": "Pmmn", "property": "orbital make-up of the electronic states", "method": {"name": "r²SCAN, with Löwdin's projections of the states", "program": "our DFT code", "known_error": "In our tests on 61 crystals, our DFT code and VASP agreed within 0.05 eV on a centre and 1 point on a share nine times in ten, but another choice of orbitals often changes a share by 10 to 60% of itself, and typically moves a centre by 0.1 eV, or by 0.3 for an early metal's d and 0.7 for a metal's p."}, "notes": ["Our DFT code projects the states on free atoms' orbitals, made orthogonal by Löwdin's method, and our own script averages over energy, so counts and shares are approximate.", "A shell's centre is the mean energy of the middle 80% of its filled states, over all its element's atoms, and its marks are the means around their 10% and 90% points. Its count includes its share of the bonds, so a formally empty shell has one too.", "Energies are from the valence-band top, and states are counted down to −12 eV, or −17 for S 3p. A shell may have gaps between its marks, so its centre is a mean and needn't be a level. Weight in a distant band can pull a mark far out, and the centre too.", "The shares of the highest filled and the lowest empty state are means over any states that are degenerate with them. Those within 0.3 eV can differ, since a flatter band nearby can outweigh that state.", "The rest of the states lies in shells that aren't named, such as most elements' outer s, or in no orbital, as between the atoms. Most metals' empty p shells aren't projected on, so their neighbours' counts and shares take in part of that weight.", "The remaining notes are on the crystal's structure and ground state.", "r²SCAN can choose the wrong magnetic order, or give one to a crystal that really has none."], "caution": "The crystal's structure or ground state is in some doubt; see the notes after the results.", "structure": {"origin_choice": 2, "cell": {"a": 8.756, "b": 8.914, "c": 6.206}, "sites": [["Na", "2a", 0.25, 0.25, 0.161], ["Na", "8g", 0.0174, 0.5511, 0.2561], ["Mn", "2b", 0.25, 0.75, 0.7734], ["S", "4e", 0.25, 0.5213, 0.9518], ["S", "4f", 0.5146, 0.25, 0.3976]], "relaxed_in": "r²SCAN", "starting_structure": "a calculated one from the Alexandria database"}, "values": {"filled_shells": {"Mn 3d": {"electrons_per_atom": 5.3, "centre_eV": -2.8, "lower_mark_eV": -3.8, "upper_mark_eV": -0.7}, "S 3p": {"electrons_per_atom": 5.2, "centre_eV": -1.96, "lower_mark_eV": -3.3, "upper_mark_eV": -0.9}}, "shares_within_0.3_eV_of_the_valence_band_top_percent": {"S 3p": 70, "Mn 3d": 26, "the rest": 4}, "shares_within_0.3_eV_of_the_conduction_band_bottom_percent": {"S 3p": 58, "Mn 3d": 34, "the rest": 7}, "shares_of_the_highest_filled_state_percent": {"S 3p": 74, "Mn 3d": 24, "the rest": 3}, "shares_of_the_lowest_empty_state_percent": {"S 3p": 57, "Mn 3d": 36, "the rest": 7}, "other_spins_edge_below_the_valence_band_top_eV": 0.94, "other_spins_edge_above_the_conduction_band_bottom_eV": 1.92, "top_and_bottom_have_opposite_spins": false}, "ground_state": {"method": "r²SCAN", "program": "our DFT code", "energy_above_hull_meV_per_atom": 53, "magnetic_order": "ferromagnetic"}, "notes_on_the_results": {"notes": ["The remaining notes are on the crystal's structure and ground state.", "Without a U, the gap in r²SCAN of a compound with moments on an open d shell can be several times too narrow."]}, "run_times": {"this_property": ["Our DFT code, r²SCAN single point with density of states (20 atoms, 80 k-points, 441-point k-mesh for the density of states, spin-polarised): 40 s on 16 vCPUs (AMD EPYC)."]}}